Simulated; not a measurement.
{"film": "amorphous In–Ga–Zn oxide (In:Ga:Zn = 3:1:2)", "defect": "one or two trapped holes", "series": "Trapped holes in amorphous In–Ga–Zn oxide (In:Ga:Zn = 3:1:2), from site to site", "method": "Plane-wave PAW DFT in our DFT code, at the one k-point (¼, ¼, ¼) and at the film's own fixed lattice. r²SCAN found the structures, with the middle of a smooth cutoff at 330 eV in the searches and then at 540 eV. HSE06, DD-PBE0 and HISS are single points at those structures, at 510 eV. DD-PBE0 has 1/ε∞ = 0.26 of exact exchange, by the film's calculated ε∞, and HISS is a double range-separated hybrid. An even number of electrons was relaxed without spin, and then tested for a lower magnetic state in r²SCAN, but not in the hybrids. \"HSE06, relaxed\" is no single point, but has each structure converged again in HSE06. At each charge DFT relaxed starting structures about the site. Where a first round of those gave a form of the wanted sort, with an even number of electrons, a learned potential proposed more. The lowest form of that sort was taken, which needn't be the lowest in the cell. Where hops were searched, it then settled, step by step, into any lower minimum that it reaches with its charge kept, either over less than 0.2 eV or, if that minimum is no hop away, by a way no higher than its lowest hop. The film wasn't annealed about it. No atom comes or goes, and charge 0 is the perfect film. At +2 two O are bonded, as a peroxide. The first starts lay within about 3.5 Å of the chosen O, and were followed wherever they relaxed to. At +1 one hole is trapped, within 4.2 Å of the chosen O, and may lie on other atoms. A single hole counts as trapped if two atoms have at least 0.45 of its spin in r²SCAN, by Hirshfeld's moments. r²SCAN tends to spread a hole, and to distort the film too little about it. It may find none where a hybrid would, and the hybrids' single points may bind one too weakly. That, or a missed form, would make the correlation energy U too low. So a hole was also relaxed in HSE06 directly, with the metals pushed back from one O near the defect, and the spin set there. It began from r²SCAN's lowest minimum, or from the form with no hole, and r²SCAN's starts may include its result. In \"HSE06, relaxed\", levels and comparisons between sites take the lower of the two forms, unless that hole went over 4.2 Å away. Where it's over 0.1 eV the lower, those comparisons leave out the other methods' values that involve this charge, as a film's means always do. They leave out those values in every method where HSE06's hole didn't stay at the defect, and r²SCAN's lies over 0.2 eV above one that spread or went elsewhere. A formation energy has the Fermi level at the same method's conduction edge and has Kumagai and Oba's correction for a charge's images. A level (q/q′) is the Fermi level at which those charges' lowest forms tie. Unless they say otherwise, levels are counted from the same method's conduction edge in the perfect cell, with its atoms at rest, so a positive one is in the band. The valence edge is that cell's highest filled level, and a level under it means that the holes would rather be in the band. Two charges' forms may lie at different places, and what is calculated from both then includes the energy of that move. The edges are from a 2×2×2 mesh through Γ. Electrons that spread over more than a quarter of the atoms are the band's, and give no value. Atoms' charges and spins, lengths and harmonic wavenumbers are r²SCAN's, the last with all but the defect's own atoms held. A free energy adds the ideal gases, those atoms' modes and an O₂'s spin states, less the chosen O's three modes for each O of the film that those atoms include or replace, and no other change in the film's vibrations or edges. To see whether the glass itself had relaxed, each of r²SCAN's forms was undone and relaxed, which can miss a gain. A form one hop away wasn't, and may include one. It's the end of a hop that was recorded, and others may end lower. In, Ga and Zn count as bonded to O, F or N within 2.65, 2.35 and 2.5 Å, and to Cl within 0.35 more. Two anions are bonded within 2.1 Å, or 2.3 with Cl. A metal's count of O leaves out an added O₂. Its bond to O is broken or made if it passes that length by 0.15 Å on both sides. Coordinates are in Å from the middle of the defect's anions, or from the O that has most of a lone hole, as are a form's distances to the chosen site and to other forms. The film's change leaves out any atom that is added or taken out, with its bonds.", "film's_making": "The film is modelled by 7 cubic, periodic and stoichiometric cells of 168 atoms, with no surface and no hydrogen of their own. A learned potential cooled each from a melt, at 10 K/ps from 1,900 to 700 K, at no pressure. 1 more of this film's cells was dropped for beginning to crystallise. r²SCAN relaxed the cells to zero pressure, though a cube keeps a shear stress of about 1 GPa, and aged them: it put a vacancy (neutral, and +2) or a proton at each O, or a hydride beside each metal atom, relaxed, undid that and relaxed again, and kept any form that was over 0.04 eV lower with no O–O or metal–metal bond. A wider search can still find lower ones. A sputtered or ALD film isn't made so, and its structure may differ.", "known_errors": "At 30 sites of ten such defects in three compositions, r²SCAN's search was repeated with up to twice the starts and other random shakes. Of their 55 forms, 51 kept their energy within 0.05 eV. The other four differed by 0.3 to 0.5 eV (20 to 35% of r²SCAN's mean gap), two each way, so a search can miss a lower form. In cells four times as large, relaxed again in r²SCAN at the lower cutoff and with no new search, 55 formation energies moved by 0.13 eV, and 39 levels by 0.12 (root mean squares; both about 9% of that gap). Those of charged added O, of two holes and of two trapped electrons moved by up to 0.5. One lone hole spread further there. At the same structures, 16 r²SCAN levels differed in VASP by 0.04 eV, and 47 formation energies by 0.08 (root mean squares; 3 and 6% of that gap). From each method's conduction edge, 27 two-electron levels of added O, and of N, F or Cl in an O's place, lay on average 0.60 eV higher in r²SCAN than in the RPA with G₀W₀'s edge, and 0.42 higher in HSE06 (20 and 14% of G₀W₀'s gap). DD-PBE0's and HISS's differed from the RPA's by 2 and 4% of it (root mean squares).", "lab_check": "No energy or level of this defect in an amorphous film was compared with a measurement, so those and their trends with composition are unchecked. We found no sound measured energy of a peroxide of In, Ga or Zn. In crystals, the enthalpies of making Li₂O₂, SrO₂ and BaO₂ from their metals' oxides and O₂ were compared with measured ones, at 298 K and with r²SCAN's harmonic modes. HSE06's were too high by 0.29 eV for each added O (a root mean square; 49% of their size), which misses our bar of 0.2 eV, DD-PBE0's by 49%, HISS's by 41% and r²SCAN's by 27%. HSE06's changes between metals were off by 17% of the measured changes, within our bar of 50%. In crystalline β-Ga₂O₃ a spin resonance is put down to a hole that traps itself on one O, though that is disputed. r²SCAN's search found none there, which is a miss. HSE06's direct relaxation was added after that, and so doesn't count, but traps one, with its level 0.14 eV (3% of the gap) over the valence edge. HSE06's gap of amorphous InGaZnO₄ is 21% under measured ones, and DD-PBE0's and HISS's are 8 to 9% over.", "cell": {"atoms": "In36 Ga12 Zn24 O96", "side_Å": 12.93, "film's_density_g/cm³": 6.19}, "site": "cell 4, site 115, an O that was chosen for having the largest share of its cell's highest filled level in r²SCAN", "that_O_in_the_perfect_film": {"its_metals_(and_how_many_O_each_has)": "Zn at 1.96 Å (5 O), In at 2.05 Å (5 O), In at 2.07 Å (5 O)", "Bader_charge_e": -1.25, "electron's_potential_energy_over_the_mean_at_O_eV": 0.7, "atoms_within_3.5_Å_of_it_xyz": "O 0.00 0.00 0.00; Zn -1.33 0.25 -1.42; In -1.47 0.50 1.34; In 1.10 -1.71 -0.35; O 0.29 1.10 2.64; O -0.02 -2.00 -2.10; O -2.52 1.51 -0.38; O -2.63 -1.35 -0.69; O -0.32 2.03 -2.26; O 2.74 1.47 0.32; In 1.35 2.57 1.33; O 2.50 -1.54 1.25; O 1.76 0.21 -2.90"}, "cell's_gap_eV": {"r²SCAN": 1.07, "HSE06": 2.15, "DD-PBE0": 2.94, "HISS": 3.04, "HSE06, relaxed": 2.22}, "calculated_static_permittivity_in_the_correction": 13.9, "charges": [{"charge": "+2", "starting_structures": "47, of which 1 shared their charge with a band, or had no bond to hold it", "it_is": "a peroxide ion", "bonds": ["O–O at 1.500 Å"], "its_anions": [{"atom": "O", "its_metals_(and_how_many_O_each_has)": "Ga at 1.89 Å (4 O), Zn at 2.24 Å (5 O)", "Bader_charge_e": -0.69}, {"atom": "O", "its_metals_(and_how_many_O_each_has)": "Zn at 2.05 Å (4 O), Zn at 2.14 Å (4 O), In at 2.32 Å (5 O)", "Bader_charge_e": -0.71}], "from_the_chosen_site_Å": 4.41, "film's_change": {"furthest_move": "O by 1.23 Å", "move_over_0.5_Å": "3 O and 2 In", "bonds_broken": "2 In–O", "bonds_made": "2 In–O and 1 Zn–O"}, "atoms_within_3.5_Å_xyz": "O 0.36 0.59 0.30; O -0.36 -0.59 -0.30; Zn -2.25 0.00 0.20; Ga 2.14 0.13 0.73; Zn 0.24 -2.24 0.93; O 2.01 -1.64 0.23; In -0.28 -0.35 -2.60; Zn -0.88 1.96 1.57; O -1.73 0.08 2.11; O -1.97 1.99 -0.10; O 0.75 1.72 -2.50; Zn -0.97 2.48 -1.74; O 0.76 -1.57 2.75; O 3.29 1.04 -0.31; Zn 2.05 -2.32 -1.59", "its_own_atoms'_wavenumbers_cm⁻¹": [817, 561, 435, 372, 231, 217], "formation_energy_eV": {"r²SCAN": 2.36, "HSE06": 2.74, "DD-PBE0": 3.43, "HISS": 3.71, "HSE06, relaxed": 2.84}, "of_which_the_images'_correction_in_r²SCAN_eV": 0.41}, {"charge": "+1", "starting_structures": "11, of which 9 spread the hole over many atoms and 1 trapped their charge on other atoms", "atoms_with_at_least_0.1_of_the_hole's_spin": [{"atom": "O", "its_metals_(and_how_many_O_each_has)": "In at 2.09 Å (5 O), In at 2.10 Å (5 O), Zn at 2.42 Å (5 O)", "Bader_charge_e": -0.92, "spin": 0.6}, {"atom": "O", "its_metals_(and_how_many_O_each_has)": "Ga at 1.87 Å (5 O), Zn at 1.93 Å (4 O), In at 2.14 Å (6 O)", "Bader_charge_e": -1.2, "spin": 0.13, "from_the_first_Å": 2.71}], "from_the_chosen_site_Å": 3.09, "film's_change": {"furthest_move": "O by 0.24 Å"}, "atoms_within_3.5_Å_xyz": "O 0.00 0.00 0.00; In 1.09 -1.69 -0.58; In -1.60 -0.09 1.36; Zn 1.46 1.77 -0.77; O 0.04 0.31 2.66; O -1.92 0.93 -1.68; O 0.19 2.87 0.32; O 0.74 1.25 -2.52; O 0.03 -1.64 -2.42; O 2.57 1.20 0.69; O -2.53 -1.58 0.07; Ga -0.76 0.11 -2.89; In 1.21 1.89 2.06; O 2.68 -0.68 -1.44; O -2.46 1.76 1.21; In -1.80 2.77 -0.59; O 2.51 -2.15 0.90; O -0.26 -3.43 -0.35", "formation_energy_eV": {"r²SCAN": 1.23, "HSE06": 1.63, "DD-PBE0": 1.97, "HISS": 2.02, "HSE06, relaxed": 1.62}, "of_which_the_images'_correction_in_r²SCAN_eV": 0.1, "the_hole_as_it_relaxed_in_HSE06_directly,_with_that_method's_lengths_and_spins": {"atoms_with_at_least_0.1_of_the_hole's_spin": [{"atom": "O", "its_metals_(and_how_many_O_each_has)": "In at 2.11 Å (5 O), In at 2.12 Å (5 O)", "spin": 0.82}], "from_the_chosen_site_Å": 3.1, "from_the_other_charges'_forms_Å": {"+2": 6.9}, "film's_change": {"furthest_move": "O by 0.30 Å"}, "formation_energy_eV": {"HSE06, relaxed": 1.62}}}], "between_the_charges'_forms_in_r²SCAN_Å": {"+2 and +1": 6.9}, "levels_from_the_conduction_edge_eV": {"(+2/0)": {"r²SCAN": -1.18, "HSE06": -1.37, "DD-PBE0": -1.72, "HISS": -1.86, "HSE06, relaxed": -1.42}, "(+2/+1)": {"r²SCAN": -1.13, "HSE06": -1.12, "DD-PBE0": -1.46, "HISS": -1.69, "HSE06, relaxed": -1.22}, "(+1/0)": {"r²SCAN": -1.23, "HSE06": -1.63, "DD-PBE0": -1.97, "HISS": -2.02, "HSE06, relaxed": -1.62}}, "those_levels_over_the_valence_edge_eV": {"(+2/0)": {"r²SCAN": -0.11, "HSE06": 0.78, "DD-PBE0": 1.22, "HISS": 1.19, "HSE06, relaxed": 0.8}, "(+2/+1)": {"r²SCAN": -0.06, "HSE06": 1.03, "DD-PBE0": 1.47, "HISS": 1.35, "HSE06, relaxed": 1.0}, "(+1/0)": {"r²SCAN": -0.16, "HSE06": 0.53, "DD-PBE0": 0.97, "HISS": 1.02, "HSE06, relaxed": 0.6}}, "correlation_energy_U,_the_second_electron's_level_less_the_first's_eV": {"r²SCAN": -0.09, "HSE06": -0.51, "DD-PBE0": -0.51, "HISS": -0.33, "HSE06, relaxed": -0.41}, "notes": ["In r²SCAN the level (+2/0) is under the valence edge, so that charge's holes would rather be in the band.", "In r²SCAN the level (+2/+1) is under the valence edge, so that charge's holes would rather be in the band.", "In r²SCAN the level (+1/0) is under the valence edge, so that charge's holes would rather be in the band."], "note_on_the_runs": "A run of rough relaxations has up to four, with the time of all and the steps of the longest.", "run_times": ["rough r²SCAN relaxations of a search, in our DFT code, 31 runs (168 atoms): 118 to 1,963 s each on 4 vCPUs (AMD EPYC, Intel Xeon).", "relaxations with a learned potential, and not DFT (168 atoms): 7 s on one shared H100.", "r²SCAN relaxation and single point, in our DFT code, 4 runs (168 atoms): 273 to 953 s each on 8 vCPUs (AMD EPYC, Intel Xeon).", "single points in HSE06, DD-PBE0, HISS, with the search for lower states, in our DFT code, 2 runs (168 atoms): 50 to 118 s each on one H100.", "HSE06 relaxation and single point, in our DFT code, 3 runs (168 atoms): 23 to 106 s each on one H100.", "r²SCAN force constants by finite differences, in our DFT code, 2 runs (168 atoms): 485 to 831 s each on 8 vCPUs (Intel Xeon).", "rough r²SCAN relaxations of a search, in our DFT code (168 atoms): 65 s on 8 vCPUs (AMD EPYC).", "single points in HSE06, DD-PBE0, HISS, with the search for lower states, in our DFT code (168 atoms): 54 s on one H200.", "HSE06 relaxation and single point, in our DFT code (168 atoms): 21 s on one H200.", "single points in r²SCAN, HSE06, DD-PBE0, HISS, with the search for lower states, in our DFT code (168 atoms): 129 s on one H200.", "single points in HSE06, with the search for lower states, in our DFT code (168 atoms): 40 s on one H200."]}